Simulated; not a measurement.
{"formula": "K2AgAuF6", "space_group": "I4/mmm", "property": "spin–orbit splittings at the band edges", "method": {"name": "r²SCAN with spin–orbit coupling", "program": "dft", "known_error": "In our tests on 11 semiconductors with no atom heavier than tellurium, r²SCAN's split-off energies were typically 5% under the measured ones (in Carrier and Wei, arXiv:cond-mat/0403409), while its gaps are usually too narrow, and its spin splittings have had only one test against measurement (Sakano et al., arXiv:1205.3005)."}, "notes": ["The bands, and so the gap, were made self-consistent with spin–orbit coupling, with no atom moved.", "The crystal has an inversion, which with time reversal keeps every level twofold, so no band's spins are split.", "Coordinates of k are in the reciprocal axes of the conventional cell.", "The remaining notes are on the crystal's structure and ground state.", "r²SCAN puts Cu's and Ag's filled d levels too high, so such a compound's gap is typically 1 to 2 eV too narrow, and can close."], "structure": {"cell": {"a": 6.076, "c": 9.486}, "sites": [["K", "4d", 0, 0.5, 0.25], ["Ag", "2a", 0, 0, 0], ["Au", "2b", 0, 0, 0.5], ["F", "4e", 0, 0, 0.2252], ["F", "8h", 0.2681, 0.2681, 0]], "relaxed_in": "r²SCAN", "starting_structure": "a calculated one from the Open Quantum Materials Database"}, "values": {"r²SCAN_gap_without_the_coupling_eV": 0.29, "r²SCAN_gap_with_the_coupling_eV": 0.32, "valence_top_at": "near k = (0.23, 0, 0.02)", "conduction_bottom_at": "near k = (0.5, 0, 0.17)", "valence_spin_splitting_meV": 0, "valence_spin_splitting_coefficient_α_eV_Å": 0, "conduction_spin_splitting_meV": 0, "conduction_spin_splitting_coefficient_α_eV_Å": 0}, "ground_state": {"method": "r²SCAN", "program": "dft", "energy_above_hull_meV_per_atom": 67, "magnetic_order": "none"}, "notes_on_the_results": {"notes": ["Without the coupling, neither edge is a threefold level that lies clear of the other bands, so no split-off energy is given."]}, "run_times": {"this_property": ["r²SCAN+SOC single point with band energies (10 atoms, 5×5×5 k-mesh, with a search for the band edges over many further k-points): 9 s on 16 vCPUs (Intel Xeon)."]}}